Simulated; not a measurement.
{"step": "Al(CH3)F2* → Al(CH3)F* + F*", "face": "RuAl(100)", "about": "Part of a network of reactions for the thermal atomic layer deposition of RuAl on itself. The slab was cut from the crystal at rev-vdW-DF2's lattice (a = 2.993 Å), and is 8.8 Å thick, with its lowest 57% of atoms held and Al outermost. In rev-vdW-DF2 it had the lowest surface energy of 8 endings of 5 low-index faces that aren't polar, each in its smallest cell, at chemical potentials midway between those of the film's equilibria with its two neighbouring solids. In rev-vdW-DF2's tests of this slab with Cl, CO and an adatom, a finer k-mesh than the energies' moved an energy of adsorption by up to 0.02 eV (0.9%), a wider cell (where the site was the same) by 0.02 eV (0.9%), and more held layers by 0.02 eV (1.2%), where the percentages are of those energies' mean size.", "method": "Plane-wave PAW DFT in our DFT code. rev-vdW-DF2 made the structures and vibrations, from starts that learned potentials proposed, and r²SCAN+rVV10, optB88-vdW and RPBE are single points on those structures. optB88-vdW is close kin to rev-vdW-DF2, so their agreement shows little, and RPBE has no dispersion, so it binds large fragments too weakly. A star marks what is adsorbed. Each fragment is alone in its cell on a clean face, where a film that grows is crowded and rough. Energies are electronic, with no zero-point energy unless they say so. The slab is Al48Ru36, with its lowest 48 atoms held, in a cell of 1.07 nm² by 25 Å, with a dipole correction. Its k-mesh is 2×2 shifted for structures and 3×3 for energies, which are extrapolated from a Gaussian smearing of 0.2 eV. Each energy had a search for lower electronic states. rev-vdW-DF2's also tested for a magnet, and the other methods have spin only where it found one. Wavenumbers are with the slab held still, so by the reduced mass the stretch of a bond to one of its atoms is too low, by up to about half where that atom is much the lighter. Reactants and products are each at their lowest found, and apart, from runs that aren't among those timed here. Free molecules and solids were relaxed in rev-vdW-DF2 too, in cells and meshes of their own, and each method has one cutoff for them and the slab. Atoms count as bonded within 1.22 times the sum of their covalent radii plus 0.1 Å, and hollows of different stacking aren't told apart.", "search": "The learned potential PET-MAD began 18 scans and 40 guesses with the bonds half made, and refined the lowest, which it also tried at 24 other places. Another learned potential climbed from 32 copies of the lowest tops. DFT tried 1 of the lowest paths, and a lower one may exist. Moves between sites and conformers are taken to be faster than the step. One calculator jumped between all these structures, which is the likely cause of any warning on its trajectory's energy.", "known_errors": ["Against 15 barriers of small molecules on Ru, Rh, Ir and NiAl, derived from measurements (three are those of functionals that match molecular beams, one of them RPBE), the mean absolute error was 0.41 eV (46% of the mean size) in rev-vdW-DF2, 0.50 (55%) in r²SCAN+rVV10, 0.35 (39%) in optB88-vdW and 0.16 (18%) in RPBE. On average rev-vdW-DF2 put the 7 from the gas 0.56 eV (77%) too low, the 5 splittings on the surface 0.29 eV (31%) too low and the 3 recombinations 0.28 eV (22%) too high. In rev-vdW-DF2, 29 differences between them of over 0.2 eV (0.87 on average) were 58% off, and 86% had the right sign. So rev-vdW-DF2 missed our pass mark (0.2 eV and 25%, with differences under 50% off and 85% right in sign). RPBE met it. Trends between faces are barely tested. No measured case had a halogen, a precursor or a large ligand, or was on Mo or a silicide.", "In all 26 whole reactions that were checked against tabulated enthalpies (of metal halides, carbonyls and RuO₄), all four methods put the way from the gaseous precursor to the film too far uphill, by a mean 1.6 to 1.9 eV a molecule (47% to 57% of the mean size). Their spread doesn't show this error, and how it's shared among the steps is unknown.", "A random 162 steps were searched again on PET-MAD alone, about three times as hard and from another seed. In rev-vdW-DF2 its top was over 0.1 eV lower (about 14% of a typical barrier) in 24, and that much higher in 11. Only 10 of the lower ones were converged saddles that lead to the products, and those were at most 0.5 eV lower.", "As a test of the program alone, VASP made r²SCAN+rVV10 single points on the same structures for 1099 steps of smaller fragments without spin. Its barriers differed from our DFT code's by a mean 0.004 eV (0.6% of their mean size), and by at most 0.03."], "outcome": "The top is a saddle that was converged on DFT's forces, with a negative curvature along its mode. DFT relaxations from its two sides gave the structures before and after it. Those could stop at 0.05 eV/Å, so either may be a shelf and no true minimum.", "top_above_the_reactants_eV": {"rev-vdW-DF2": 1.06, "r²SCAN+rVV10": 1.28, "optB88-vdW": 1.03, "RPBE": 0.97, "range": "0.31 eV, 29% of their mean size (0.25 eV without RPBE)"}, "top_above_the_free_molecule_eV": {"rev-vdW-DF2": -1.36, "r²SCAN+rVV10": -1.45, "optB88-vdW": -1.45, "RPBE": -0.78, "range": "0.67 eV, 53% of their mean size (0.09 eV without RPBE)", "signs": "agree"}, "reaction_energy_eV": {"rev-vdW-DF2": 0.83, "r²SCAN+rVV10": 1.04, "optB88-vdW": 0.8, "RPBE": 0.67, "range": "0.37 eV, 44% of their mean size (0.24 eV without RPBE)", "signs": "agree"}, "rates": {"about": "By transition-state theory, at kT/h over the highest in free energy of the top and the two sides, with no tunnelling, diffusion or count of equivalent paths. Where two fragments meet, a constant is per site, and is to be multiplied by both coverages. The adsorbate's atoms vibrate harmonically on a rigid slab, with imaginary modes and those under 50 cm⁻¹ raised to that, which understates the entropy of what is loosely bound.", "°C": [200, 300, 400], "forward": {"rev-vdW-DF2_zero_point_change_to_the_top_eV": -0.03, "rev-vdW-DF2_prefactor_over_the_top_at_300_°C_per_s": "2.3e+13", "log10_rate_constant_per_s": {"rev-vdW-DF2": [2.4, 4.3, 5.7], "r²SCAN+rVV10": [0.0, 2.4, 4.1], "optB88-vdW": [2.6, 4.6, 5.9], "RPBE": [3.3, 5.1, 6.4], "range": [3.3, 2.7, 2.3], "range_without_RPBE": [2.6, 2.2, 1.8]}}, "backward": {"rev-vdW-DF2_zero_point_change_to_the_top_eV": -0.01, "rev-vdW-DF2_prefactor_over_the_top_at_300_°C_per_s": "2.6e+12", "log10_rate_constant_per_s": {"rev-vdW-DF2": [10.0, 10.5, 10.8], "r²SCAN+rVV10": [10.0, 10.4, 10.7], "optB88-vdW": [10.0, 10.4, 10.7], "RPBE": [9.3, 9.8, 10.2], "range": [0.7, 0.7, 0.6], "range_without_RPBE": [0.0, 0.1, 0.1]}}, "from_the_gas": {"about": "Of an ideal gas that is trapped at every collision, and then either leaves or takes this step, on 15 sites a nm².", "collisions_per_site_and_s_at_10_Pa": [9000.0, 8200.0, 7600.0], "log10_chance_per_collision": {"rev-vdW-DF2": [0.0, 0.0, 0.0], "r²SCAN+rVV10": [0.0, 0.0, 0.0], "optB88-vdW": [0.0, 0.0, 0.0], "RPBE": [0.0, 0.0, 0.0], "range": [0.0, 0.0, 0.0], "range_without_RPBE": [0.0, 0.0, 0.0]}}}, "in_rev-vdW-DF2": {"apart": {"Al(CH3)F2*": "Al to 4 Al and 1 Ru; F to 1 Al (×2)", "Al(CH3)F*": "Al to 4 Al and 1 Ru; F to 1 Al", "F*": "F to 1 Al"}, "along_the_path": {"before": {"eV_against_the_top_on_the_structures_mesh": -1.07, "parting_Al1–F7_Å": 1.84, "bonded": "Al to 4 Al and 1 Ru; F to 1 Al (×2)"}, "top": {"eV_against_the_top_on_the_structures_mesh": 0.0, "parting_Al1–F7_Å": 3.27, "bonded": "Al to 4 Al and 1 Ru; F to 1 Al; F to 2 Al"}, "after": {"eV_against_the_top_on_the_structures_mesh": -0.02, "parting_Al1–F7_Å": 3.5, "bonded": "Al to 4 Al and 1 Ru; F to 1 Al; F to 2 Al"}}, "at_the_top": {"bonds_to_the_slab_Å": {"Al1–Ru(s)": [2.43], "Al1–Al(s)": [2.68, 2.82, 2.87, 2.98], "F6–Al(s)": [1.9], "F7–Al(s)": [1.85, 2.19]}, "own_bonds_Å": {"Al1–C2": 1.96, "C2–H3": 1.1, "C2–H4": 1.1, "C2–H5": 1.1, "Al1–F6": 1.84}, "bader_charge_e": -0.62, "bader_charges_e": {"Al1": 2.01, "C2": -0.73, "H3": -0.01, "H4": 0.01, "H5": 0.01, "F6": -0.96, "F7": -0.95}, "work_function_eV": {"clean": 3.36, "with_it": 3.73}, "d_band_centre_of_the_bonded_atoms_when_clean_eV": -1.24, "largest_move_of_a_slab_atom_Å": 0.58, "wavenumbers_cm-1": "97i 48 60 100 133 156 185 195 246 329 387 480 607 645 661 1175 1395 1396 2934 3002 3015", "structure_Å": "Al1 0.00 0.00 1.74; C2 0.21 -0.84 3.50; H3 0.07 -1.93 3.48; H4 1.23 -0.64 3.88; H5 -0.50 -0.42 4.24; F6 -0.31 1.79 2.03; F7 2.97 1.35 1.62; Ru(s) 0.11 -0.14 -0.68; Al(s) 0.52 -2.40 0.06; Al(s) -0.35 2.14 0.16; Al(s) 2.37 0.38 0.17; Al(s) -2.17 -0.62 0.05; Al(s) 3.75 2.68 0.06"}}, "notes": ["No barrier was sought between the gas and its adsorbed state."], "run_times": ["a search for a fragment's poses with the learned potential PET-MAD (91 atoms): 531 s on 16 vCPUs (AMD EPYC).", "a search for a step's saddles with the learned potential PET-MAD (91 atoms): 747 s on 16 vCPUs (AMD EPYC).", "rev-vdW-DF2 search for a saddle and its ends in our DFT code, with the learned potential PET-MAD choosing the steps (91 atoms): 368 s on 16 vCPUs (AMD EPYC).", "rev-vdW-DF2 relaxation of a slab in our DFT code (84 atoms): 28 s on 16 vCPUs (AMD EPYC).", "rev-vdW-DF2 single point on a slab in our DFT code, with a search for lower electronic states, 3 runs (84 to 91 atoms): 19 to 685 s each on 16 vCPUs (AMD EPYC, Intel Xeon).", "r²SCAN+rVV10 single point on a slab in our DFT code, with a search for lower electronic states, 2 runs (84 to 91 atoms): 89 to 454 s each on 16 vCPUs (AMD EPYC, Intel Xeon).", "optB88-vdW single point on a slab in our DFT code, with a search for lower electronic states, 2 runs (84 to 91 atoms): 42 to 136 s each on 16 vCPUs (AMD EPYC, Intel Xeon).", "RPBE single point on a slab in our DFT code, with a search for lower electronic states, 2 runs (84 to 91 atoms): 21 to 40 s each on 16 vCPUs (AMD EPYC).", "searches for saddles and their ends with a learned potential, and not DFT (91 atoms): 55 s on one shared H100.", "rev-vdW-DF2 force constants of an adsorbate by finite differences in our DFT code, 2 runs (91 atoms): 193 to 790 s each on 16 vCPUs (AMD EPYC, Intel Xeon)."]}